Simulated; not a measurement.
{"formula": "BiIrSe", "space_group": "P2_13", "property": "point defect", "of": {"defect": "I on Se's site"}, "method": {"name": "HSE06 supercell at one k-point, with the atoms held where r²SCAN left them after a search in PBEsol, and corrected for its size", "program": "VASP 6.6.1, with our DFT code for the band gap and the permittivities, and pydefect 0.10.1 for the correction", "known_error": "Twenty donors' levels were 0.13 eV from measured ones on average, but the eight deeper than 0.1 eV were 0.3 off and the worst 1.2."}, "notes": ["Charges from +1 to −1 were calculated, in a supercell of 48 atoms whose images lie 11.0 Å apart. There, at one mean-value k-point, away from Γ, VASP relaxed eight defect structures with PBEsol, and then, with r²SCAN, the best at each charge that the defect held. A relaxation stops, often at its first step in the second functional, once it is predicted to gain under 4 meV more in the first or 8 meV in the second, and that gain is counted. One that runs out of steps may have up to 50 meV left. The size correction (after Kumagai and Oba) uses a static permittivity of 27.", "Only the nearest neighbours are listed, so longer bonds may be left out.", "A shallow level's depth isn't the hybrid's own, since the model takes its mass and permittivity from the study in r²SCAN.", "The remaining notes are on the crystal's structure and ground state.", "Without spin–orbit coupling, the gap in r²SCAN of a compound of Pb, Bi or Po can be far wider than the real one, as it is in PbTe and Bi₂Te₃.", "With spin–orbit coupling a gap in r²SCAN is usually too narrow, so it needn't be nearer the real one than the gap without."], "caution": "Some of these results are doubtful; see the notes after them.", "structure": {"cell": {"a": 6.345}, "sites": [["Bi", "4a", 0.3703, 0.3703, 0.3703], ["Ir", "4a", 0.0132, 0.0132, 0.0132], ["Se", "4a", 0.6208, 0.6208, 0.6208]], "relaxed_in": "r²SCAN", "starting_structure": "a calculated one from the Materials Project"}, "values": {"host_band_gap_eV": 1.18, "stable_charges": [1, 0], "further_charges_may_be_stable": true, "transition_levels": [{"charges": "+1/0", "above_valence_band_eV": 1.18, "below_conduction_band_eV": 0.0, "kind": "shallow donor"}]}, "ground_state": {"method": "r²SCAN", "program": "our DFT code", "energy_above_hull_meV_per_atom": 0, "magnetic_order": "none"}, "notes_on_the_results": {"notes": ["VASP then ran HSE06 on two of the defect's structures and on the perfect cell, with the atoms held. Those are the states that were stable in r²SCAN or might become so, and the hybrid hasn't tested any other charge. The valence-band top is the perfect cell's highest level, moved by r²SCAN's step from its k-point to the true top, and the gap of 1.2 eV is HSE06's by our DFT code. These values leave out spin–orbit coupling, which narrows the ground state's gap by 0.16 eV.", "As the Fermi level rises through the gap, the defect's charge goes from +1 to 0. (+1/0) is shallow: no deeper state of its electron was found, and a hydrogen-like model with a calculated band mass of 0.5 free-electron masses binds it by under 0.01 eV. No negative state was found to be stable in the gap.", "Counting from the valence-band top, the study from r²SCAN's energies, in the same gap, has (+1/0) shallow, under 0.01 eV from the conduction-band bottom by a hydrogen-like model.", "At a charge of +1, it has 3 Ir at 2.65 Å and 1 Bi at 2.95 Å, where Se had 3 Ir at 2.57 Å and 1 Bi at 2.75 Å.", "In HSE06 some of the charge is in a band at a charge of 0, so that state is left out.", "This method can miss carriers that trap themselves on low-spin Co in its oxides, so it may miss one on Ir here, and a shallow level may in truth be deep. At a charge of −1 the extra electrons spread widely from each of the search's usual starting structures that settled in PBEsol, whose conduction band lies too low. A DX centre isn't ruled out.", "These further numbers aren't settled. A state at a charge of 0 isn't counted, since some of the charge is in a band. If it is counted, then by HSE06's own states, at +1 and 0, (+1/0) lies 0.06 eV inside the conduction band. The energy of so spread an electron depends on the cell. At its one k-point, the perfect crystal's lowest empty level lies 0.30 eV above the conduction-band bottom, and the electron gains up to 0.13 eV by exchange with itself."]}, "run_times": {"this_property": ["Our DFT code, HSE06 single point with band energies (12 atoms, 54 k-points, bands at 4 k-points): 85 s on 16 vCPUs (AMD EPYC).", "Our DFT code, HSE06 single point (12 atoms, 54 k-points): 32 s on 16 vCPUs (AMD EPYC).", "Our DFT code, r²SCAN single point with band energies (12 atoms, 5×5×5 k-mesh, bands at 4 k-points): 17 s on 4 vCPUs (AMD EPYC).", "Our DFT code, r²SCAN DFPT Γ-point phonons, permittivity and Born charges with their ground state (12 atoms, 5×5×5 k-mesh, further k-points of its own for the field's response): 78 s on 16 vCPUs (AMD EPYC).", "pydefect, finite-size charge corrections, 8 runs: 2 to 4 s each on 4 vCPUs, summing to 24 s.", "Its runs, timed or not, include those on the perfect crystal, and the semilocal search for the defect's structures."]}}